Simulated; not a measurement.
{"formula": "YMn3Al4O12", "space_group": "Im-3", "property": "effective masses", "method": {"name": "r²SCAN+U without spin–orbit coupling or phonons, as the bare bands' conductivity masses, averaged over each edge's carriers at 300 K", "program": "The DFT code and BoltzTraP2 26.3.1", "known_error": "We have no test on magnets or on bands as narrow as its electrons', whose masses depend strongly on the functional and the U, and whose real carriers often hop as small polarons."}, "notes": ["The distance to the next band is the least at one k-point, among the states within 0.1 eV of the edge.", "The moments are held in their order, which a real crystal may have lost at 300 K. Another order, even of nearly the same energy, can halve or double a heavy mass.", "Values are capped at 50 mₑ. A heavier mass is only rough, and the interpolation's noise can make it far too light.", "These masses can depend strongly on the U, and with the same U two codes differed by a quarter in one of our tests. Real carriers in such a crystal may hop as small polarons, which are left out.", "The remaining notes are on the crystal's structure and ground state.", "In our tests on oxides, the gap in r²SCAN with a U missed measured ones by 0.5 eV on average, and was about as often too wide as too narrow.", "r²SCAN+U can choose the wrong magnetic order, or give one to a crystal that really has none."], "structure": {"cell": {"a": 7.174}, "sites": [["Y", "2a", 0, 0, 0], ["Mn", "6b", 0, 0.5, 0.5], ["Al", "8c", 0.25, 0.25, 0.25], ["O", "24g", 0, 0.181, 0.3021]], "relaxed_in": "r²SCAN+U (U = 1.7 eV on Mn)", "starting_structure": "a calculated one from the Open Quantum Materials Database"}, "values": {"electron_mass_mₑ": "over 50", "electron_density_of_states_mass_mₑ": 40, "effective_density_of_conduction_states_at_300_K_per_cm3": 6.3e+21, "distance_to_the_next_conduction_band_of_its_spin_eV": 0.0, "hole_mass_mₑ": 2.5, "hole_density_of_states_mass_mₑ": 7.3, "effective_density_of_valence_states_at_300_K_per_cm3": 4.9e+20, "distance_to_the_next_valence_band_of_its_spin_eV": 0.0}, "ground_state": {"method": "r²SCAN+U", "program": "dft", "energy_above_hull_meV_per_atom": 2, "magnetic_order": "antiferromagnetic"}, "notes_on_the_results": {"notes": ["Electrons: 89 mₑ in all directions. Their density-of-states mass, with all bands and valleys, is 39.9 mₑ. At the edge's own wavevector, the next band of its spin lies 0.03 eV higher. Among the states within 0.1 eV of the edge, that vertical distance falls to zero.", "The magnetic cell is twice as large as the crystal's primitive cell. That folds the bands, so the next band can be the same one, brought from another wavevector."]}, "run_times": {"this_property": ["r²SCAN+U single point with band energies, 9 runs (40 atoms, 108 k-points, spin-polarised): from 9 s (bands at 1 k-point) to 2.5 min (bands at 213 k-points) on 16 vCPUs (AMD EPYC), summing to 8.3 min.", "BoltzTraP2, band interpolation and Boltzmann transport (40 atoms, 18 bands, 305 irreducible k-points): 7 s on 4 vCPUs (AMD EPYC).", "Together these used 2.2 vCPU-hours."]}}